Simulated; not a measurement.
{"series": "addition to dangling bonds, as the face changes (reaction: GeCl₂(g) → GeCl₂*; crystal: Si; cover of the other sites: none)", "what_changes": "the face", "about": "These values are gathered from the members' own records, and the series may have further members that aren't given here. A pair of members is compared in the methods that have both. The methods disagree on it if two put it in opposite orders, each by more than any stated margin, and it's otherwise too close to tell if one is within that margin. Signs are counted likewise. A percentage is null where the mean size is within the margin. Agreement between methods doesn't show that they're right.", "quantities": [{"quantity": "the largest rise on the whole way from the reactants to the products, any desorption included, in eV", "methods_and_checks": ["Plane-wave PAW DFT on slabs in the DFT code, with no zero-point terms. A learned potential proposed the structures, r²SCAN+rVV10 converged them, and any other method is a single point on those. This sort of step missed our check against measurements. Against the measured activation energy of acetylene's sticking on Si(001), with zero-point terms added and the lowest of our mechanisms, r²SCAN+rVV10 was 0.50 eV too low (311% of its size). On the same structures the error was 0.48 eV (302%) in HSE06-D3(BJ), 0.41 eV (255%) in rev-vdW-DF2, 0.01 eV (6%) in RPBE. An apparent activation energy of sticking is only a rough measure of the saddle's energy from the gas. RPBE has no dispersion term, so can put a state that dispersion binds, as it does a large adsorbed molecule, far too high. The methods' agreement is therefore also counted without it."], "members": [{"member": "(001)-2×1 with rebonded SB steps, at two neighbouring rebonded atoms at a step's foot (bare Si and bare Si)", "note": "No saddle was found. Its own record lists a doubt.", "r²SCAN+rVV10": 0.0}, {"member": "(001)-2×1, at the two atoms of one dimer (bare Si and bare Si)", "note": "No saddle was found. Its own record lists a doubt.", "r²SCAN+rVV10": 0.0}]}]}